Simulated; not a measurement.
{"property": "core-level binding energies and their shifts (XPS)", "surface": "bare Co(0001)", "species": "HNMe2 (dimethylamine), adsorbed whole. Its N is bonded to 1 Co of the surface.", "structure_from": "r²SCAN+rVV10 in our DFT code relaxed it, after a search with a learned potential. It's the lowest structure found in which the adsorbate stays whole, and its reactions, which may lead lower, weren't searched for. In that functional it lies at -1.24 eV from the clean slab and the free adsorbate.", "series": ["Core levels after adsorption of ammonia and the methylamines on bare Co(0001), changing the number of methyl groups", "Core levels after adsorption of the secondary amines on bare Co(0001), changing the alkyl groups", "Core levels after adsorption of HNMe2 on the close-packed faces of bare metals, changing the metal", "Core levels after adsorption of HNMe2 on the metals, nitrides and oxides that meet in selective deposition, changing the surface"], "slab": "The slab was cut from the bulk crystal, with 4 atomic layers. The lowest 2 are held at the bulk's places. Here its cell has 64 Co, 2 C, N and 7 H in all, on 0.84 nm², which makes 1.19 of the added species per nm².", "definition": "A binding energy is the energy that takes one electron out of that atom's core shell, with the other electrons relaxed and the nuclei held, as in the main line of an X-ray photoelectron spectrum (XPS). It counts from the Fermi level. For a shift from a gas, the clean face's work function is added. A shift is this line less the other, so that a positive one is a higher binding energy. Its initial-state part is the change in the depth of the shell's Kohn–Sham level without a hole, and its final-state part is the rest, which is negative where the hole is better screened. Satellites, multiplets and vibrations are left out.", "method": "Plane-wave PAW DFT in VASP 6.6.1, in r²SCAN, RPBE and PBEsol, all on that one structure, with a cutoff of 450 eV, real-space projectors, Gaussian smearing of 0.15 eV, a shifted 3×3 mesh, and the Coulomb kernel cut off across the vacuum. The PAW files are Co, C, N_GW and H. Each energy is the difference of two self-consistent total energies, with and without the hole (ΔSCF). The hole is spherical and has no spin, and the rest of the core is frozen. The runs are spin-polarised, with a free moment. The electron goes to the Fermi level. Our own classical correction, for a charge and its mirror image with the calculated dipole, takes out the repulsion of the hole's periodic images. Charges are Bader's, from critic2, and count the hole's own. They're only a rough guide to a shift, since a hole makes its atom's basin swell, and the border between two atoms of one element moves easily. So a species' gain of Bader electrons overstates what the hole draws from the slab, most of all where its atom is bonded to the surface. A bond here is a distance within about 0.4 Å of the sum of two covalent radii.", "scale": "The calculation gives only differences, so each functional is made to match one measured line of each element, which no shift depends on: N 1s at 405.52 eV in NH3 gas (as given by Jana and Herbert, 2023); C 1s at 290.84 eV in CH4 gas (as given by Wang and Chong, 2025); Co 2p3/2 at 778.06 eV from the Fermi level in CoTe₂ (as given by Shelke et al., 2025).", "known_errors": "Our lab check was on faces of metals, clean and with atoms or small molecules. r²SCAN missed 19 measured shifts of the substrate's own top atoms by 0.07 eV on average, or 20% of their mean size (RPBE by 0.06 eV and PBEsol by 0.06 eV), and by 0.1 at most, and had the right sign in 15 of the 15 of 0.2 eV or more. It missed 34 binding energies by 0.20 eV on average, or 0.05% (RPBE by 0.26 eV and PBEsol by 0.27 eV), and by 0.7 at most. In a change of those from one species or surface to another it missed by 0.29 eV, or 23% of the changes' mean size. That met our own marks. It had no case like this one, with such a species on this sort of substrate, so these values' errors may be larger. The scale of Co is set in a metallic crystal, and carries over to other materials less well. On such scales r²SCAN's binding energies of gases were off from measurements by -0.1 to +0.1 eV for Sn, -1.2 to -0.3 eV for Ti, -1.1 to -0.3 eV for Cr, +0.3 to +0.4 eV for Fe and +0.2 to +0.9 eV for Co (at most 0.3%), and no other element was tested. A distance between such a line and another element's has that error too, and shifts between like compounds should be surer. On the molecules by which we chose the PAW files, r²SCAN's shifts differed on average from those of all-electron PySCF, whose whole core relaxes, by 0.04 eV for N (1%; 8 molecules; 0.02 eV in the final-state part alone), 0.05 eV for C (1%; 10 molecules; 0.03 eV in the final-state part alone) and 0.04 eV for Co (5%; 2 molecules; 0.17 eV in the final-state part alone). In tests on Al, Cu or Ru, a line moved by 0.02 eV on average and 0.07 at most with the holes twice as far apart, at the same coverage (6 holes, in PBEsol); by 0.01 eV on average and 0.02 at most with a finer k-mesh (6 holes, in PBEsol); by 0.04 eV on average and 0.14 at most with a cutoff of 600 eV and exact projectors (6 holes, in r²SCAN). At the top of a tall species the holes' distance moved one by 0.11 eV. No thicker slab of a metal was tested. No shift of a surface species from a free molecule was checked against measurements, and such a one also has the error of the face's vacuum level. The lines are for this coverage, and include the field of the species in the other cells. In three PBEsol tests outside metals, a quarter of the coverage moved a line by 0.14 to 0.37 eV, or 14 to 27% of the species' change to the vacuum level. A line also depends on its structure: bonds 0.02 Å shorter moved one molecule's Hf 4f by 0.22 eV.", "substrate": {"about": "Its own lines are of a hole in a supercell of 36 atoms of the bulk crystal, at the slab's calculated lattice. The scales' crystals have lattices of their own, so even a pure metal's line can differ a little from the one that sets its scale.", "binding_energy_eV": {"Co 2p3/2": {"r²SCAN": 778.42, "RPBE": 778.29, "PBEsol": 778.35}}, "clean_face's_work_function_eV": {"r²SCAN": 5.01, "RPBE": 4.78, "PBEsol": 5.1}, "work_function_with_the_species_in_r²SCAN_eV": 3.8}, "lines": [{"line": "N 1s", "atom": "N1", "which_is": "N in HNMe2, bonded to H and 2 C, and to Co of the surface", "atoms_like_it_with_itself": 1, "bond_lengths_ang": {"H": [1.02], "C": [1.47, 1.47], "surface Co": [2.12]}, "height_over_the_clean_face's_outermost_heavy_atom_ang": 2.3, "binding_energy_eV": {"r²SCAN": 399.82, "RPBE": 399.87, "PBEsol": 399.88}, "shifts": [{"from": "free HNMe2's N bonded to H and 2 C", "eV": {"r²SCAN": -0.02, "RPBE": -0.18, "PBEsol": 0.02}, "initial-state_part_in_r²SCAN_eV": 2.83, "final-state_part_in_r²SCAN_eV": -2.85}], "in_r²SCAN": {"bader_charge_without_and_with_the_hole_e": [-1.14, -1.21], "species'_gain_of_bader_electrons_with_the_hole": 0.4, "correction_for_the_hole's_images_already_included_eV": -0.04}}, {"line": "C 1s", "atom": "C2", "which_is": "C in HNMe2, bonded to 3 H and N", "atoms_like_it_with_itself": 2, "bond_lengths_ang": {"H": [1.09, 1.09, 1.1], "N": [1.47]}, "height_over_the_clean_face's_outermost_heavy_atom_ang": 3.0, "binding_energy_eV": {"r²SCAN": 285.67, "RPBE": 285.71, "PBEsol": 285.59}, "shifts": [{"from": "free HNMe2's C bonded to 3 H and N", "eV": {"r²SCAN": -0.72, "RPBE": -0.86, "PBEsol": -0.71}, "initial-state_part_in_r²SCAN_eV": 1.69, "final-state_part_in_r²SCAN_eV": -2.41}], "in_r²SCAN": {"bader_charge_without_and_with_the_hole_e": [0.28, -0.82], "species'_gain_of_bader_electrons_with_the_hole": 0.37, "correction_for_the_hole's_images_already_included_eV": -0.11}}, {"line": "Co 2p3/2", "atom": "Co3", "which_is": "surface Co bonded to 9 Co, and to N of the species", "atoms_like_it_with_itself": 1, "bond_lengths_ang": {"Co": "2.49 to 2.55", "species N": [2.12]}, "height_over_the_clean_face's_outermost_heavy_atom_ang": 0.2, "doubt": "The atom has a moment, so its measured line is split by the hole's spin, and this is only about the mean of those parts.", "binding_energy_eV": {"r²SCAN": 778.34, "RPBE": 778.18, "PBEsol": 778.24}, "shifts": [{"from": "the substrate's own line", "eV": {"r²SCAN": -0.07, "RPBE": -0.11, "PBEsol": -0.11}, "initial-state_part_in_r²SCAN_eV": -0.16, "final-state_part_in_r²SCAN_eV": 0.09}], "in_r²SCAN": {"bader_charge_without_and_with_the_hole_e": [0.15, 0.04], "moment_without_and_with_the_hole_muB": [1.83, 0.56], "correction_for_the_hole's_images_already_included_eV": 0.0}}], "agreement_of_the_functionals": {"shifts_whose_sign_they_agree_on": 1, "shifts_whose_sign_they_disagree_on": 0, "other_shifts_within_0.1_eV_of_zero_in_one_or_more": 2, "their_mean_span": "0.13 eV, or 47% of the shifts' mean size"}, "clean_face's_top_atoms'_binding_energies_in_r²SCAN_eV": ["Co bonded to 9 Co, 0.0 Å deep: 778.28", "Co bonded to 12 Co, 1.9 Å deep: 778.47"], "structure": {"about": "In Å, with z along the outward normal. The atoms with lines are numbered, and the rest of the species and the slab's nearest atoms follow.", "cell_ang": [[9.853, 0.0, 0.0], [-4.927, 8.533, 0.0], [0.0, 0.0, 21.0]], "atoms": ["N1 0.00 0.00 0.00", "C2 -1.21 -0.54 0.66", "Co3 -0.01 -0.09 -2.12", "C 1.21 -0.53 0.65", "H 2.10 -0.05 0.23", "H 1.18 -0.37 1.73", "H 1.28 -1.60 0.45", "H 0.00 1.01 0.13", "H -2.09 -0.05 0.24", "H -1.17 -0.37 1.74", "H -1.27 -1.61 0.46", "Co 2.47 -0.09 -2.37", "Co -1.25 -2.23 -2.37", "Co -2.49 -0.09 -2.37", "Co 1.22 -2.23 -2.37", "Co -1.25 2.06 -2.37", "Co 1.23 2.06 -2.37", "Co 1.19 0.61 -4.24", "Co -0.02 -1.48 -4.24", "Co -1.23 0.61 -4.24", "Co 2.45 -1.51 -4.28", "Co -2.49 -1.51 -4.28", "Co -0.02 2.77 -4.29"]}, "run_times": ["the ground state of a slab in VASP, in PBEsol and then RPBE and then r²SCAN (74 atoms): 4,665 s on 16 vCPUs (Intel Xeon).", "a core hole of a slab in VASP, in PBEsol and then RPBE and then r²SCAN, 3 runs (74 atoms): 4,000 to 7,659 s each on 16 vCPUs (AMD EPYC, Intel Xeon)."]}